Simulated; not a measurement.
{"formula": "Rb3PrTb2S6", "space_group": "C2/m", "property": "effective masses", "method": {"name": "r²SCAN+rVV10 without spin–orbit coupling or phonons, as the bare bands' conductivity masses, averaged over each edge's carriers at 300 K", "program": "Our DFT code and BoltzTraP2 26.3.1", "known_error": "We have no test with 4f electrons in the core, and in our tests against HSE06 with spin–orbit coupling, r²SCAN's mean masses were 8% off for the electrons of 12 semiconductors and 13% off for the holes of nine, which were mostly too light."}, "notes": ["A carrier's mass is the harmonic mean over directions.", "The distance to the next band is the least at one k-point, among the states within 0.1 eV of the edge.", "Real 4f levels, which are left out, can lie within the gap, and then take the place of a band edge.", "Coordinates of k are in the reciprocal axes of the conventional cell.", "The remaining notes are on the crystal's structure and ground state.", "Pr and Tb are calculated as trivalent, with their 4f electrons held in the core, so those moments and levels are left out. Their PAW files are pslibrary's, regenerated with an added f projector that was set by agreement with VASP.", "The gap in r²SCAN+rVV10 is usually too narrow, but the 4f levels that are left out, above all Pr's and Tb's, can really lie inside a wide gap, and make the real one narrower still."], "structure": {"cell": {"a": 7.129, "b": 12.349, "c": 7.984, "beta": 107.33}, "sites": [["Rb", "2a", 0, 0, 0], ["Rb", "4g", 0, 0.335, 0], ["Pr", "2d", 0, 0.5, 0.5], ["Tb", "4h", 0, 0.1668, 0.5], ["S", "4i", 0.2226, 0, 0.6965], ["S", "8j", 0.2372, 0.3285, 0.6969]], "relaxed_in": "r²SCAN+rVV10", "starting_structure": "a calculated one from the Alexandria database"}, "values": {"electron_mass_mₑ": 0.55, "electron_masses_by_direction_mₑ": {"along b": 0.5, "at 2° from a": 0.51, "at 2° from the normal to the ab plane": 0.69}, "electron_density_of_states_mass_mₑ": 1.3, "effective_density_of_conduction_states_at_300_K_per_cm3": 3.9e+19, "conduction_bottom_at": "zone-boundary point k = (0, 1, 0)", "distance_to_the_next_conduction_band_eV": 0.38, "hole_mass_mₑ": 0.9, "hole_masses_by_direction_mₑ": {"along a": 0.65, "along b": 0.65, "normal to the ab plane": 4.1}, "hole_density_of_states_mass_mₑ": 1.8, "effective_density_of_valence_states_at_300_K_per_cm3": 5.9e+19, "valence_top_at": "Γ", "distance_to_the_next_valence_band_eV": 0.0}, "ground_state": {"method": "r²SCAN+rVV10", "program": "our DFT code", "energy_above_hull_meV_per_atom": 4, "magnetic_order_without_4f_moments": "none"}, "notes_on_the_results": {"notes": ["Two bands meet at the valence top, to within 5 meV."]}, "run_times": {"this_property": ["Our DFT code, r²SCAN+rVV10 single point with band energies, 6 runs (12 atoms, 30 k-points): from 13 s (bands at 225 k-points) to 46 s (bands at 320 k-points) on 16 vCPUs (Intel Xeon), summing to 2.7 min.", "BoltzTraP2, band interpolation and Boltzmann transport (12 atoms, 6 bands, 787 irreducible k-points): 53 s on 4 vCPUs (AMD EPYC).", "Together these used 46 vCPU-minutes."]}}